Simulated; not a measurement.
{"formula": "PrOs2B2", "space_group": "Fddd", "property": "plasma frequency and Fermi velocity", "method": {"name": "r²SCAN", "program": "Our DFT code and BoltzTraP2 26.3.1", "known_error": "In our tests on 28 metals, its plasma frequencies missed the measured ones by 13% in the median and were mostly too high, most of all in the magnets Fe and FeSn, at 1.7 and 2.6 times the measured."}, "notes": ["BoltzTraP2 interpolated the bands from 621 irreducible k-points. The sums over the Fermi surface are at 300 K, without spin–orbit coupling. The plasma frequency is Drude's, unscreened. All electrons are taken to have one mean free path λ, which isn't calculated. Correlations that make electrons heavier are left out.", "The remaining notes are on the crystal's structure and ground state.", "Pr is calculated as trivalent, with its 4f electrons held in the core, so their moment and levels are left out. Its PAW file is pslibrary's, regenerated with an added f projector that was set by agreement with VASP.", "The ground state's values with spin–orbit coupling are our DFT code's without it, plus the changes that VASP finds in r²SCAN, since our DFT code can't add it with our PAW files that hold 4f electrons in the core."], "values": {"plasma_frequency_eV": 2.83, "rms_fermi_velocity_1e5_m_per_s": 3.61, "resistivity_times_mean_free_path_1e-16_ohm_m2": 24.5, "lowest_plasma_frequency_eV": 2.0, "highest_plasma_frequency_eV": 3.19, "resistivity_times_mean_free_path_along_best_axis_1e-16_ohm_m2": 20.5, "resistivity_times_mean_free_path_along_worst_axis_1e-16_ohm_m2": 39.7}, "structure": {"origin_choice": 2, "cell": {"a": 6.591, "b": 9.169, "c": 10.071}, "sites": [["Pr", "8a", 0.125, 0.125, 0.125], ["Os", "16g", 0.125, 0.125, 0.4886], ["B", "16f", 0.125, 0.4414, 0.125]], "relaxed_in": "r²SCAN", "starting_structure": "a calculated one from the Materials Project"}, "ground_state": {"method": "r²SCAN", "program": "our DFT code", "energy_above_hull_meV_per_atom": 0, "magnetic_order_without_4f_moments": "none"}, "notes_on_the_results": {"notes": ["The plasma frequency is 3.19 eV along b, 3.13 along c and 2.00 along a, with a root mean square of 2.83. On their own k-mesh, these sums have 0.36 states per eV and atom at the Fermi level.", "The resistivity times λ is 20.5 × 10⁻¹⁶ Ω m² along b, 20.6 along c and 39.7 along a, with a harmonic mean of 24.5."]}, "run_times": {"this_property": ["Our DFT code, r²SCAN single point with band energies (10 atoms, 288 k-points, bands at 95 k-points): 19 s on 4 vCPUs (AMD EPYC).", "Our DFT code, r²SCAN single point with band energies, 4 runs (10 atoms, 288 k-points): from 11 s (bands at 240 k-points) to 18 s (bands at 621 k-points) on 16 vCPUs (AMD EPYC), summing to 53 s.", "BoltzTraP2, band interpolation and Boltzmann transport, 3 runs (10 atoms, 6 bands): from 3 s (95 irreducible k-points) to 4 s (621 irreducible k-points) on 4 vCPUs (Intel Xeon), summing to 11 s.", "Together these used 16 vCPU-minutes."]}}